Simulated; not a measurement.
{"formula": "C4H4Al2Br6N2", "space_group": "P2_1/c", "property": "band gap", "method": {"name": "HSE06, without phonons or spin–orbit coupling, but for the values that name the coupling", "program": "dft", "known_error": ""}, "notes": ["HSE06's band edges were sought on its k-mesh, at points where the ground state's bands lie at or near their edges, and where its own levels pointed to a narrower gap. So a place that symmetry doesn't fix is usually taken from those bands, and is only rough.", "Coordinates of k are in the reciprocal axes of the conventional cell."], "values": {"band_gap_eV": 3.04, "gap_type": "indirect", "valence_top_at": "Γ", "conduction_bottom_at": "near k = (0.14, 0, −0.36)", "least_direct_gap_eV": 3.08, "least_direct_gap_at": "Γ", "band_gap_with_spin_orbit_eV": 2.95}, "structure": {"cell": {"a": 7.053, "b": 15.518, "c": 7.467, "beta": 117.78}, "sites": [["Al", "4e", 0.2403, 0.1249, 0.2962], ["C", "4e", 0.0684, 0.0797, 0.5714], ["C", "4e", 0.0379, 0.5297, 0.8506], ["N", "4e", 0.1052, 0.0498, 0.422], ["H", "4e", 0.1245, 0.144, 0.6285], ["H", "4e", 0.0706, 0.5538, 0.7315], ["Br", "4e", 0.0588, 0.6848, 0.4584], ["Br", "4e", 0.4081, 0.0311, 0.1809], ["Br", "4e", 0.4607, 0.2135, 0.5473]], "relaxed_in": "r²SCAN+rVV10", "starting_structure": "a measured one from the Crystallography Open Database"}, "ground_state": {"method": "r²SCAN+rVV10", "program": "dft", "energy_above_hull_meV_per_atom": 149, "band_gap_eV": 2.16, "magnetic_order": "none"}, "notes_on_the_results": {"notes": ["The gap with spin–orbit coupling is HSE06's, less the 0.09 eV that the coupling takes from the gap in r²SCAN on this structure."]}, "run_times": {"this_property": ["HSE06 single point with band energies (36 atoms, 12 k-points, bands at 8 k-points): 43 s on 32 vCPUs (Intel Xeon).", "r²SCAN single point (36 atoms, 18 k-points): 23 s on 4 vCPUs (Intel Xeon).", "r²SCAN single point (36 atoms, 60 k-points): 10 s on 16 vCPUs (Intel Xeon).", "r²SCAN single point with band energies, 2 runs (36 atoms, 18 k-points): 16 s (bands at 58 k-points) and 18 s (bands at 25 k-points) on 16 vCPUs (Intel Xeon).", "r²SCAN+SOC single point with band energies (36 atoms, 18 k-points, with a search for the band edges over many further k-points): 37 s on 16 vCPUs (Intel Xeon).", "Together these used 46 vCPU-minutes.", "Of these, the runs added for a study of the band edges with spin–orbit coupling (methods run: r²SCAN, r²SCAN+SOC) used 23 vCPU-minutes.", "A calculation may also rest on runs that weren't added for it."]}}